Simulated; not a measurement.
{"formula": "PrB3O6", "space_group": "C2/c", "property": "lattice thermal conductivity", "of": {"temperature_K": 300}, "method": {"name": "the phonons' Boltzmann equation with three-phonon, four-phonon and isotope scattering, and wave-like tunnelling between branches, on forces from r²SCAN", "program": "Our DFT code, phono3py 4.13 and FourPhonon 1.3, with our own scripts for the force constants", "known_error": "In our test of r²SCAN near 300 K on 44 crystals that are bonded in three dimensions, it lay typically 13% above single crystals' measured values and 50% above polycrystals', and one in ten was off by a factor of 2."}, "notes": ["The conductivity is a mean over directions, for the perfect lattice as it is at 0 K, whether or not that survives to this temperature.", "The force constants were fitted to the forces in 70 randomly displaced supercells, with Born charges found by perturbation theory in our DFT code with r²SCAN.", "The strongest bonds set the cubic forces' share, which says little of a loosely held atom.", "The carriers' medians are weighted by the heat that each mode carries, and that of the free path needn't be the product of the other two. These medians follow whichever modes still carry the heat, so more scattering can raise them.", "The carriers' speed along a direction is only its part that way, and the figures that name no direction are of the mean.", "Branches are counted from the lowest at each wavevector.", "The phonons' mesh has 350 wavevectors, and a listed mode's share of the heat is that of all its equivalent wavevectors together. The modes nearest Γ also stand for the longer waves that the mesh misses, so their shares, and those of the lowest frequencies, depend on the mesh.", "Tunnelling between branches is in the conductivity, and is left out of the shares of the heat and of the medians.", "The 4f levels of Pr, which scatter phonons and hold heat in a real crystal, are left out.", "An element's sites are numbered in the order in which the structure lists them.", "Wavevectors q are in the reciprocal axes of the conventional cell.", "Our tests of these vibrations against measurement had no crystal with a partly filled 4f shell in the core.", "The remaining notes are on the crystal's structure and ground state.", "Pr is calculated as trivalent, with its 4f electrons held in the core, so their moment and levels are left out. Its PAW file is pslibrary's, regenerated with an added f projector that was set by agreement with VASP.", "Pr's filled 4f level can really lie above the anions' bands, and narrow the gap greatly.", "The gap in r²SCAN is usually too narrow, unless a real 4f level lies inside it."], "values": {"conductivity_W_per_m_K": 6.1, "conductivity_by_axis_W_per_m_K": {"a": 7.5, "b": 3.6, "c": 4.2}, "principal_conductivities_W_per_m_K": [3.6, 4.1, 10], "isotopically_pure_conductivity_W_per_m_K": 6.2, "conductivity_in_100_nm_grains_W_per_m_K": 4.8, "conductivity_by_axis_within_one_100_nm_grain_W_per_m_K": {"a": 5.9, "b": 2.8, "c": 3.1}, "frequency_below_which_heat_is_carried_in_100_nm_grains_cm-1": {"50%": 104, "90%": 631}, "percent_of_heat_by_the_lowest_three_branches_in_100_nm_grains": 53, "lattice_thermal_diffusivity_mm2_per_s": 2.7, "isochoric_heat_capacity_MJ_per_m3_K": 2.29, "heat_carriers": {"median_free_path_nm": 18, "median_speed_km_per_s": 3.5, "median_lifetime_ps": 5.1, "percent_of_heat_capacity_that_carries_half_the_heat": 1.8}, "heat_carriers_along_the_best_direction": {"median_speed_km_per_s": 3.1, "median_lifetime_ps": 3.2, "percent_of_heat_capacity_that_carries_half_the_heat": 3.1}, "heat_carriers_along_the_worst_direction": {"median_speed_km_per_s": 2.6, "median_lifetime_ps": 6.0, "percent_of_heat_capacity_that_carries_half_the_heat": 0.41}, "frequency_below_which_heat_is_carried_cm-1": {"50%": 85, "90%": 600}, "percent_of_heat_by_frequency_cm-1": {"0 to 100": 58, "100 to 200": 15, "200 to 300": 7, "300 to 400": 3, "400 to 500": 4, "500 to 600": 2, "600 to 700": 5, "over 700": 5}, "percent_of_heat_by_branch": {"1": 22, "2": 24, "3": 17, "4": 3, "5": 2, "6": 1, "7 to 60": 32}, "modes_that_carry_the_most_heat": [{"branch": 3, "at": "q = (1/5, 0, 0)", "equivalent_wavevectors": 2, "frequency_cm-1": 70, "speed_km_per_s": 7.5, "lifetime_ps": 13, "percent_of_heat": 2.7}, {"branch": 2, "at": "q = (1/5, 0, −1/7)", "equivalent_wavevectors": 2, "frequency_cm-1": 29, "speed_km_per_s": 4.6, "lifetime_ps": 36, "percent_of_heat": 2.7}, {"branch": 3, "at": "q = (0, 0, 1/7)", "equivalent_wavevectors": 2, "frequency_cm-1": 65, "speed_km_per_s": 7.1, "lifetime_ps": 13, "percent_of_heat": 2.4}, {"branch": 2, "at": "q = (1/5, 1/5, 0)", "equivalent_wavevectors": 4, "frequency_cm-1": 49, "speed_km_per_s": 3.8, "lifetime_ps": 24, "percent_of_heat": 2.2}, {"branch": 2, "at": "q = (0, 0, 1/7)", "equivalent_wavevectors": 2, "frequency_cm-1": 42, "speed_km_per_s": 5.0, "lifetime_ps": 23, "percent_of_heat": 2.1}, {"branch": 3, "at": "q = (1/5, 0, −1/7)", "equivalent_wavevectors": 2, "frequency_cm-1": 48, "speed_km_per_s": 6.0, "lifetime_ps": 16, "percent_of_heat": 1.9}, {"branch": 3, "at": "q = (0, 1/5, 0)", "equivalent_wavevectors": 2, "frequency_cm-1": 62, "speed_km_per_s": 7.1, "lifetime_ps": 8.3, "percent_of_heat": 1.6}, {"branch": 1, "at": "q = (1/5, 1/5, −1/7)", "equivalent_wavevectors": 4, "frequency_cm-1": 44, "speed_km_per_s": 3.9, "lifetime_ps": 14, "percent_of_heat": 1.4}], "heat_capacity_weighted_anharmonic_linewidth_percent_of_frequency": 1.5, "cubic_forces_at_classical_thermal_displacements_percent_of_harmonic": 12, "four_phonon_percent_of_heat_carrying_phonons_scattering": 10, "tunnelling_percent_of_conductivity": 7}, "structure": {"cell": {"a": 9.852, "b": 8.141, "c": 6.421, "beta": 126.71}, "sites": [["Pr", "4e", 0, 0.1981, 0.25], ["B", "4e", 0, 0.7787, 0.25], ["B", "8f", 0.2257, 0.4319, 0.0826], ["O", "8f", 0.1025, 0.3122, 0.9915], ["O", "8f", 0.1058, 0.1128, 0.7135], ["O", "8f", 0.2009, 0.414, 0.4998]], "relaxed_in": "r²SCAN", "starting_structure": "a measured one from the Crystallography Open Database"}, "ground_state": {"method": "r²SCAN", "program": "our DFT code", "energy_above_hull_meV_per_atom": 0, "magnetic_order_without_4f_moments": "none"}, "notes_on_the_results": {"notes": ["The direction of the lowest principal value lies along b.", "The conductivity would be 12% higher without four-phonon scattering, and unchanged in the relaxation-time approximation.", "Our own correction for the longest sound waves, which phono3py's mesh samples poorly, gives 12% of the conductivity.", "The grains' walls are taken to scatter every phonon. The conductivity in grains includes 0.42 W/(m K) of tunnelling, which was calculated again with the walls' scattering added to the modes' widths. The values by axis within one grain include tunnelling.", "Tunnelling isn't calculated again for the mean values without four-phonon scattering and with one isotope of each element, but is held at 0.41 W/(m K).", "By the fitted force constants, the lowest optical mode at Γ is 108 cm⁻¹, moving the atoms mostly along c, with 79% of its kinetic energy on Pr and 18% on O (10% on O2); and the lowest mode of the waves that double the cell, at the zone-boundary point q = (1, 0, 0), is 61 cm⁻¹, with 48% of its kinetic energy on O (19% on O3 and 18% on O2) and 47% on Pr. A mode can be low because its atoms are heavy, so these shares needn't show which atom is held most loosely.", "A separate calculation of its harmonic spectrum, by frozen waves, found no imaginary mode at its own wavevectors."]}, "run_times": {"this_property": ["Drawing of randomly displaced supercells: 3 s on 4 vCPUs (Intel Xeon).", "Our DFT code, r²SCAN single point, 68 runs: from 6 s (80 atoms, 4 k-points) to 19 s (100 atoms, 2×2×2 k-mesh) on 16 vCPUs (AMD EPYC), summing to 12 min.", "Our DFT code, r²SCAN single point, 6 runs (60 atoms, 4 k-points): 13 to 15 s each on 4 vCPUs (AMD EPYC), summing to 85 s.", "Our DFT code, r²SCAN DFPT permittivity and Born charges with their ground state (20 atoms, 48 k-points): 68 s on 16 vCPUs (AMD EPYC).", "phono3py and FourPhonon, phonon Boltzmann transport with three-phonon scattering and randomly sampled four-phonon processes, after a fit of force constants to given forces (20 atoms, 350 three-phonon q-points): 8.0 min on 16 vCPUs (AMD EPYC).", "Together these used 5.7 vCPU-hours."]}}